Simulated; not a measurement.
{"material": "amorphous Sr₀.₇Nb₀.₃O₁.₄₅ on GaN", "family": "amorphous insulators on GaN and silicon carbide", "design": {"channel": "GaN", "host": "Sr", "guest": "Nb", "share": 0.3, "nitrogen": 0}, "what": "one periodic stack of amorphous Sr₀.₇Nb₀.₃O₁.₄₅ and GaN(0001), with two interfaces", "formula": "Ga120Nb12Sr28H18N120O67", "method": "Quenched from the melt with the learned potential PET-MAD, and partly relaxed in r²SCAN with the channel's inner planes held. The barriers use this stack's line-up, HSE06 edges for the channel, and dielectric-dependent PBE0 edges for the vibrating glass. The channel is two mirrored halves, whose backs are capped with hydrogen and face each other across a gap.", "check_against_measurements": {"summary": "Barriers for holes were compared with 18 photoemission values from three groups, mostly of simple oxides on GaN. A change of insulator within one group's values was 0.63 eV off, against 1.03 eV for predicting no change, but among the metal oxides alone it was hardly better than predicting no change. Barriers for electrons failed the same check (1.6 eV off, no better than no change), and oxynitrides, the interface's own dipole and the other properties are unchecked.", "properties": {"barrier for holes": {"bar": "missed, with an error in a change of 0.63 eV, where 0.5 was allowed and predicting no change gives 1.03", "least_change_taken_as_resolved": "0.65 eV"}}, "failed": {"barrier for electrons": "an error in a change of 1.63 eV, against a bar of 0.50 and 1.60 for predicting no change"}}, "known_limit": "Against 12 measured cases on GaN and SiC, ten of this method's conduction edges were within about 0.8 eV, as often high as low. MgO's was about 3 eV too low, and that of an oxide of Al and Ti 1.5 eV too high. So a change in the barrier for electrons between insulators was no better than predicting none.", "caveats": ["By our own rule, a cell is partly crystallised if its cations' strongest Bragg peak is over half a perfect crystal's. Glassy ones have 0.15 to 0.4 of it, and some lie between.", "The hybrid's gaps of these glasses can miss those of real films by about 2 eV either way. Silica's is 9.9 eV against a measured 8.9 (Afanas'ev and Stesmans, 2000), and MgO's barriers on GaN are 2.3 eV for holes and 0.1 for electrons, against a measured 1.2 and 2.8 (Supardan and colleagues, 2019)."], "quench_ps": 13.8, "partly_crystallised": false, "strongest_bragg_peak_of_the_cations": 0.228, "barriers_ev": {"electrons": 1.508, "holes": 0.807}, "r2scan_gap_at_one_k_point_ev": 2.105, "largest_force_left_ev_angstrom": 0.126, "structure_from_learned_potential": {"lattice_angstrom": [[9.567, 5.524, 0.0], [-9.567, 5.524, 0.0], [0.0, 0.0, 47.94]], "sites_fractional": [["Ga", 0.0002, 0.4986, 0.5861], ["Ga", 0.1668, 0.8323, 0.5746], ["Ga", 0.9971, 0.9991, 0.5859], ["Ga", 0.1743, 0.3455, 0.5867], ["Ga", 0.3334, 0.6692, 0.5867], ["Ga", 0.3298, 0.1708, 0.591], ["Ga", 0.5115, 0.5171, 0.5875], ["Ga", 0.6676, 0.8418, 0.5841], ["Ga", 0.4934, 0.9975, 0.5853], ["Ga", 0.6635, 0.3343, 0.578], ["Ga", 0.8358, 0.668, 0.5899], ["Ga", 0.8348, 0.169, 0.5843], ["N", 0.1645, 0.6637, 0.5705], ["N", 0.3321, 0.0062, 0.5723], ["N", 0.1673, 0.171, 0.5738], ["N", 0.3411, 0.508, 0.5721], ["N", 0.4953, 0.8346, 0.5713], ["N", 0.4965, 0.3367, 0.5735], ["N", 0.6786, 0.6783, 0.5721], ["N", 0.8361, 0.0053, 0.5707], ["N", 0.663, 0.1655, 0.5717], ["N", 0.8332, 0.5013, 0.5726], ["N", 0.9987, 0.8319, 0.5715], ["N", 0.0021, 0.3346, 0.5717], ["Ga", 0.1669, 0.6633, 0.5299], ["Ga", 0.3362, 0.0045, 0.5306], ["Ga", 0.1668, 0.1675, 0.5327], ["Ga", 0.3345, 0.5009, 0.5318], ["Ga", 0.499, 0.8325, 0.5311], ["Ga", 0.4966, 0.3339, 0.5315], ["Ga", 0.6684, 0.668, 0.5318], ["Ga", 0.8338, 0.0004, 0.5308], ["Ga", 0.6668, 0.1651, 0.5304], ["Ga", 0.8357, 0.5029, 0.5311], ["Ga", 0.9961, 0.833, 0.5305], ["Ga", 0.001, 0.3331, 0.5314], ["N", 0.0, 0.5, 0.5177], ["N", 0.1667, 0.8333, 0.5177], ["N", 0.0, 0.0, 0.5177], ["N", 0.1667, 0.3333, 0.5177], ["N", 0.3333, 0.6667, 0.5177], ["N", 0.3333, 0.1667, 0.5177], ["N", 0.5, 0.5, 0.5177], ["N", 0.6667, 0.8333, 0.5177], ["N", 0.5, 0.0, 0.5177], ["N", 0.6667, 0.3333, 0.5177], ["N", 0.8333, 0.6667, 0.5177], ["N", 0.8333, 0.1667, 0.5177], ["Ga", 0.0, 0.5, 0.4769], ["Ga", 0.1667, 0.8333, 0.4769], ["Ga", 0.0, 0.0, 0.4769], ["Ga", 0.1667, 0.3333, 0.4769], ["Ga", 0.3333, 0.6667, 0.4769], ["Ga", 0.3333, 0.1667, 0.4769], ["Ga", 0.5, 0.5, 0.4769], ["Ga", 0.6667, 0.8333, 0.4769], ["Ga", 0.5, 0.0, 0.4769], ["Ga", 0.6667, 0.3333, 0.4769], ["Ga", 0.8333, 0.6667, 0.4769], ["Ga", 0.8333, 0.1667, 0.4769], ["N", 0.1667, 0.6667, 0.4636], ["N", 0.3333, 1.0, 0.4636], ["N", 0.1667, 0.1667, 0.4636], ["N", 0.3333, 0.5, 0.4636], ["N", 0.5, 0.8333, 0.4636], ["N", 0.5, 0.3333, 0.4636], ["N", 0.6667, 0.6667, 0.4636], ["N", 0.8333, 1.0, 0.4636], ["N", 0.6667, 0.1667, 0.4636], ["N", 0.8333, 0.5, 0.4636], ["N", 0.0, 0.8333, 0.4636], ["N", 1.0, 0.3333, 0.4636], ["Ga", 0.1667, 0.6667, 0.4227], ["Ga", 0.3333, 1.0, 0.4227], ["Ga", 0.1667, 0.1667, 0.4227], ["Ga", 0.3333, 0.5, 0.4227], ["Ga", 0.5, 0.8333, 0.4227], ["Ga", 0.5, 0.3333, 0.4227], ["Ga", 0.6667, 0.6667, 0.4227], ["Ga", 0.8333, 1.0, 0.4227], ["Ga", 0.6667, 0.1667, 0.4227], ["Ga", 0.8333, 0.5, 0.4227], ["Ga", 0.0, 0.8333, 0.4227], ["Ga", 1.0, 0.3333, 0.4227], ["N", 0.0, 0.5, 0.4094], ["N", 0.1667, 0.8333, 0.4094], ["N", 0.0, 0.0, 0.4094], ["N", 0.1667, 0.3333, 0.4094], ["N", 0.3333, 0.6667, 0.4094], ["N", 0.3333, 0.1667, 0.4094], ["N", 0.5, 0.5, 0.4094], ["N", 0.6667, 0.8333, 0.4094], ["N", 0.5, 0.0, 0.4094], ["N", 0.6667, 0.3333, 0.4094], ["N", 0.8333, 0.6667, 0.4094], ["N", 0.8333, 0.1667, 0.4094], ["Ga", 0.0, 0.5, 0.3686], ["Ga", 0.1667, 0.8333, 0.3686], ["Ga", 0.0, 0.0, 0.3686], ["Ga", 0.1667, 0.3333, 0.3686], ["Ga", 0.3333, 0.6667, 0.3686], ["Ga", 0.3333, 0.1667, 0.3686], ["Ga", 0.5, 0.5, 0.3686], ["Ga", 0.6667, 0.8333, 0.3686], ["Ga", 0.5, 0.0, 0.3686], ["Ga", 0.6667, 0.3333, 0.3686], ["Ga", 0.8333, 0.6667, 0.3686], ["Ga", 0.8333, 0.1667, 0.3686], ["N", 0.1667, 0.6667, 0.3552], ["N", 0.3333, 1.0, 0.3552], ["N", 0.1667, 0.1667, 0.3552], ["N", 0.3333, 0.5, 0.3552], ["N", 0.5, 0.8333, 0.3552], ["N", 0.5, 0.3333, 0.3552], ["N", 0.6667, 0.6667, 0.3552], ["N", 0.8333, 1.0, 0.3552], ["N", 0.6667, 0.1667, 0.3552], ["N", 0.8333, 0.5, 0.3552], ["N", 0.0, 0.8333, 0.3552], ["N", 1.0, 0.3333, 0.3552], ["H", 0.3333, 1.0, 0.3339], ["H", 0.1667, 0.1667, 0.3339], ["H", 0.3333, 0.5, 0.3339], ["H", 0.5, 0.8333, 0.3339], ["H", 0.6667, 0.6667, 0.3339], ["H", 0.6667, 0.1667, 0.3339], ["H", 0.8333, 0.5, 0.3339], ["H", 0.0, 0.8333, 0.3339], ["H", 1.0, 0.3333, 0.3339], ["Ga", 0.0184, 0.5054, 0.0027], ["Ga", 0.1496, 0.8216, 0.0022], ["Ga", 0.9965, 0.9976, 0.9983], ["Ga", 0.1659, 0.3503, 0.0023], ["Ga", 0.3182, 0.65, 0.0021], ["Ga", 0.3285, 0.1811, 0.9965], ["Ga", 0.5172, 0.5213, 0.9999], ["Ga", 0.6574, 0.8111, 0.9999], ["Ga", 0.4879, 0.9908, 0.9963], ["Ga", 0.6695, 0.3347, 0.9954], ["Ga", 0.8618, 0.6691, 0.002], ["Ga", 0.8294, 0.1659, 0.997], ["N", 0.1718, 0.6737, 0.017], ["N", 0.3234, 0.0012, 0.0098], ["N", 0.1601, 0.1742, 0.0118], ["N", 0.3434, 0.5003, 0.0149], ["N", 0.4928, 0.8237, 0.0112], ["N", 0.5043, 0.3416, 0.0102], ["N", 0.6896, 0.6674, 0.0152], ["N", 0.8229, 0.9926, 0.0105], ["N", 0.6572, 0.1609, 0.0104], ["N", 0.8392, 0.4921, 0.0128], ["N", 0.0021, 0.8437, 0.0166], ["N", 0.9922, 0.3274, 0.0151], ["Ga", 0.1673, 0.6678, 0.0564], ["Ga", 0.3323, 0.0008, 0.0525], ["Ga", 0.1657, 0.1668, 0.0532], ["Ga", 0.335, 0.4997, 0.0553], ["Ga", 0.4995, 0.8332, 0.0533], ["Ga", 0.5011, 0.3344, 0.0525], ["Ga", 0.6697, 0.667, 0.0551], ["Ga", 0.8323, 0.9994, 0.0526], ["Ga", 0.6656, 0.1663, 0.0522], ["Ga", 0.8327, 0.4978, 0.0539], ["Ga", 0.9998, 0.8349, 0.0558], ["Ga", 0.9981, 0.3315, 0.055], ["N", 0.0, 0.5, 0.0675], ["N", 0.1667, 0.8333, 0.0675], ["N", 0.0, 0.0, 0.0675], ["N", 0.1667, 0.3333, 0.0675], ["N", 0.3333, 0.6667, 0.0675], ["N", 0.3333, 0.1667, 0.0675], ["N", 0.5, 0.5, 0.0675], ["N", 0.6667, 0.8333, 0.0675], ["N", 0.5, 0.0, 0.0675], ["N", 0.6667, 0.3333, 0.0675], ["N", 0.8333, 0.6667, 0.0675], ["N", 0.8333, 0.1667, 0.0675], ["Ga", 0.0, 0.5, 0.1084], ["Ga", 0.1667, 0.8333, 0.1084], ["Ga", 0.0, 0.0, 0.1084], ["Ga", 0.1667, 0.3333, 0.1084], ["Ga", 0.3333, 0.6667, 0.1084], ["Ga", 0.3333, 0.1667, 0.1084], ["Ga", 0.5, 0.5, 0.1084], ["Ga", 0.6667, 0.8333, 0.1084], ["Ga", 0.5, 0.0, 0.1084], ["Ga", 0.6667, 0.3333, 0.1084], ["Ga", 0.8333, 0.6667, 0.1084], ["Ga", 0.8333, 0.1667, 0.1084], ["N", 0.1667, 0.6667, 0.1217], ["N", 0.3333, 1.0, 0.1217], ["N", 0.1667, 0.1667, 0.1217], ["N", 0.3333, 0.5, 0.1217], ["N", 0.5, 0.8333, 0.1217], ["N", 0.5, 0.3333, 0.1217], ["N", 0.6667, 0.6667, 0.1217], ["N", 0.8333, 1.0, 0.1217], ["N", 0.6667, 0.1667, 0.1217], ["N", 0.8333, 0.5, 0.1217], ["N", 0.0, 0.8333, 0.1217], ["N", 1.0, 0.3333, 0.1217], ["Ga", 0.1667, 0.6667, 0.1625], ["Ga", 0.3333, 1.0, 0.1625], ["Ga", 0.1667, 0.1667, 0.1625], ["Ga", 0.3333, 0.5, 0.1625], ["Ga", 0.5, 0.8333, 0.1625], ["Ga", 0.5, 0.3333, 0.1625], ["Ga", 0.6667, 0.6667, 0.1625], ["Ga", 0.8333, 1.0, 0.1625], ["Ga", 0.6667, 0.1667, 0.1625], ["Ga", 0.8333, 0.5, 0.1625], ["Ga", 0.0, 0.8333, 0.1625], ["Ga", 1.0, 0.3333, 0.1625], ["N", 0.0, 0.5, 0.1759], ["N", 0.1667, 0.8333, 0.1759], ["N", 0.0, 0.0, 0.1759], ["N", 0.1667, 0.3333, 0.1759], ["N", 0.3333, 0.6667, 0.1759], ["N", 0.3333, 0.1667, 0.1759], ["N", 0.5, 0.5, 0.1759], ["N", 0.6667, 0.8333, 0.1759], ["N", 0.5, 0.0, 0.1759], ["N", 0.6667, 0.3333, 0.1759], ["N", 0.8333, 0.6667, 0.1759], ["N", 0.8333, 0.1667, 0.1759], ["Ga", 0.0, 0.5, 0.2167], ["Ga", 0.1667, 0.8333, 0.2167], ["Ga", 0.0, 0.0, 0.2167], ["Ga", 0.1667, 0.3333, 0.2167], ["Ga", 0.3333, 0.6667, 0.2167], ["Ga", 0.3333, 0.1667, 0.2167], ["Ga", 0.5, 0.5, 0.2167], ["Ga", 0.6667, 0.8333, 0.2167], ["Ga", 0.5, 0.0, 0.2167], ["Ga", 0.6667, 0.3333, 0.2167], ["Ga", 0.8333, 0.6667, 0.2167], ["Ga", 0.8333, 0.1667, 0.2167], ["N", 0.1667, 0.6667, 0.2301], ["N", 0.3333, 1.0, 0.2301], ["N", 0.1667, 0.1667, 0.2301], ["N", 0.3333, 0.5, 0.2301], ["N", 0.5, 0.8333, 0.2301], ["N", 0.5, 0.3333, 0.2301], ["N", 0.6667, 0.6667, 0.2301], ["N", 0.8333, 1.0, 0.2301], ["N", 0.6667, 0.1667, 0.2301], ["N", 0.8333, 0.5, 0.2301], ["N", 0.0, 0.8333, 0.2301], ["N", 1.0, 0.3333, 0.2301], ["H", 0.3333, 1.0, 0.2513], ["H", 0.1667, 0.1667, 0.2513], ["H", 0.3333, 0.5, 0.2513], ["H", 0.5, 0.8333, 0.2513], ["H", 0.6667, 0.6667, 0.2513], ["H", 0.6667, 0.1667, 0.2513], ["H", 0.8333, 0.5, 0.2513], ["H", 0.0, 0.8333, 0.2513], ["H", 1.0, 0.3333, 0.2513], ["O", 0.038, 0.3722, 0.9084], ["O", 0.6485, 0.3425, 0.8864], ["O", 0.863, 0.3194, 0.8024], ["O", 0.6906, 0.3642, 0.9572], ["Nb", 0.0917, 0.0587, 0.7078], ["Nb", 0.4186, 0.1458, 0.8725], ["O", 0.8623, 0.2041, 0.9599], ["Nb", 0.1665, 0.8538, 0.7998], ["Sr", 0.8, 0.8277, 0.8209], ["O", 0.2595, 0.045, 0.792], ["O", 0.4095, 0.5289, 0.7525], ["Sr", 0.4678, 0.7432, 0.7062], ["O", 0.2363, 0.6874, 0.9059], ["O", 0.4968, 0.6653, 0.8063], ["O", 0.2173, 0.4908, 0.8586], ["O", 0.9755, 0.9638, 0.6229], ["O", 0.7319, 0.6873, 0.7747], ["O", 0.7774, 0.1458, 0.8845], ["Sr", 0.5063, 0.3773, 0.9293], ["O", 0.0234, 0.3716, 0.674], ["Sr", 0.5108, 0.9035, 0.826], ["O", 0.6508, 0.589, 0.8993], ["O", 0.0301, 0.8485, 0.8228], ["Sr", 0.8425, 0.455, 0.6584], ["O", 0.0136, 0.1518, 0.7335], ["O", 0.6363, 0.9828, 0.7337], ["O", 0.4798, 0.0036, 0.6242], ["O", 0.9043, 0.507, 0.8565], ["O", 0.815, 0.1655, 0.6228], ["Sr", 0.6437, 0.3292, 0.8219], ["O", 0.8221, 0.0378, 0.7845], ["Nb", 0.7663, 0.5308, 0.8782], ["O", 0.4142, 0.8855, 0.7782], ["O", 0.918, 0.6482, 0.9043], ["Nb", 0.539, 0.5628, 0.7806], ["O", 0.7066, 0.5746, 0.8435], ["O", 0.5932, 0.4146, 0.6807], ["O", 0.6694, 0.1872, 0.6667], ["O", 0.3948, 0.2901, 0.8586], ["O", 0.9362, 0.0176, 0.6849], ["Sr", 0.815, 0.782, 0.9307], ["Sr", 0.0173, 0.1745, 0.6449], ["Sr", 0.037, 0.1732, 0.9367], ["O", 0.3271, 0.1684, 0.6288], ["O", 0.0069, 0.4854, 0.6232], ["Sr", 0.4222, 0.1418, 0.6774], ["O", 0.3117, 0.2033, 0.959], ["O", 0.3595, 0.5016, 0.9118], ["O", 0.1687, 0.5068, 0.9756], ["O", 0.0453, 0.9236, 0.7353], ["O", 0.2933, 0.6733, 0.6233], ["O", 0.6477, 0.8385, 0.8569], ["Nb", 0.788, 0.9854, 0.8812], ["O", 0.2532, 0.6536, 0.7308], ["O", 0.4899, 0.3938, 0.7971], ["Sr", 0.8272, 0.1652, 0.7041], ["O", 0.9328, 0.3356, 0.7467], ["Sr", 0.2645, 0.6241, 0.7791], ["Sr", 0.2438, 0.9755, 0.9415], ["O", 0.6582, 0.8879, 0.6201], ["Sr", 0.1248, 0.7639, 0.7175], ["Nb", 0.211, 0.5112, 0.8967], ["O", 0.6703, 0.6968, 0.7053], ["Nb", 0.518, 0.0295, 0.7535], ["Sr", 0.1734, 0.4126, 0.718], ["Nb", 0.1681, 0.5425, 0.6511], ["Sr", 0.6565, 0.1346, 0.9292], ["O", 0.1691, 0.9669, 0.6841], ["O", 0.2385, 0.0019, 0.8668], ["Sr", 0.4582, 0.7511, 0.9367], ["O", 0.4525, 0.9529, 0.9587], ["O", 0.5989, 0.1977, 0.7722], ["Nb", 0.9348, 0.2315, 0.7789], ["O", 0.9175, 0.0633, 0.8475], ["O", 0.6362, 0.9276, 0.6733], ["Sr", 0.9476, 0.3133, 0.8518], ["O", 0.3121, 0.5489, 0.675], ["O", 0.9381, 0.9877, 0.9012], ["O", 0.2669, 0.2352, 0.7042], ["O", 0.1098, 0.2973, 0.7938], ["Sr", 0.3886, 0.4008, 0.6524], ["O", 0.0815, 0.7115, 0.7727], ["Sr", 0.1069, 0.7423, 0.8671], ["Sr", 0.1559, 0.1281, 0.8328], ["Sr", 0.8137, 0.896, 0.7445], ["Sr", 0.9418, 0.4937, 0.9397], ["Sr", 0.3691, 0.2309, 0.7567], ["O", 0.2512, 0.7837, 0.8237], ["Sr", 0.848, 0.485, 0.7638], ["O", 0.6708, 0.9033, 0.9153], ["O", 0.1172, 0.6639, 0.668], ["O", 0.0008, 0.9665, 0.961], ["Sr", 0.4923, 0.5621, 0.8596], ["O", 0.432, 0.127, 0.9112], ["O", 0.5568, 0.5595, 0.6235], ["Nb", 0.6436, 0.0337, 0.6429], ["O", 0.6043, 0.4384, 0.7444], ["O", 0.871, 0.6648, 0.627], ["O", 0.5227, 0.1093, 0.8463], ["O", 0.1941, 0.3806, 0.6244], ["Nb", 0.6735, 0.5312, 0.7111], ["O", 0.5666, 0.6622, 0.9694], ["O", 0.0131, 0.696, 0.9732], ["Sr", 0.7438, 0.7765, 0.65], ["O", 0.4049, 0.0493, 0.7274], ["O", 0.8563, 0.5654, 0.7118], ["Sr", 0.1134, 0.8581, 0.6402]]}, "structure_after_r2scan": {"lattice_angstrom": [[9.567, 5.524, 0.0], [-9.567, 5.524, 0.0], [0.0, 0.0, 47.94]], "sites_fractional": [["Ga", 0.0003, 0.4962, 0.5862], ["Ga", 0.1673, 0.8309, 0.5747], ["Ga", 0.9959, 0.994, 0.586], ["Ga", 0.1742, 0.343, 0.5867], ["Ga", 0.3332, 0.6672, 0.5871], ["Ga", 0.3284, 0.1675, 0.591], ["Ga", 0.5113, 0.5143, 0.5877], ["Ga", 0.6672, 0.8391, 0.5841], ["Ga", 0.4939, 0.9956, 0.5858], ["Ga", 0.6637, 0.3325, 0.5785], ["Ga", 0.8359, 0.6645, 0.5898], ["Ga", 0.8365, 0.1671, 0.5849], ["N", 0.1649, 0.6622, 0.5708], ["N", 0.333, 0.0044, 0.5724], ["N", 0.1658, 0.1678, 0.5738], ["N", 0.3409, 0.5063, 0.5723], ["N", 0.495, 0.8328, 0.5715], ["N", 0.4962, 0.3342, 0.5736], ["N", 0.6781, 0.6757, 0.5722], ["N", 0.8359, 0.003, 0.5708], ["N", 0.6643, 0.1639, 0.5723], ["N", 0.8336, 0.4988, 0.5724], ["N", 0.9985, 0.8288, 0.5713], ["N", 0.0024, 0.3327, 0.5717], ["Ga", 0.1669, 0.6629, 0.5302], ["Ga", 0.3365, 0.0045, 0.5308], ["Ga", 0.1664, 0.1673, 0.5328], ["Ga", 0.3346, 0.5008, 0.532], ["Ga", 0.4989, 0.8323, 0.5313], ["Ga", 0.4967, 0.3338, 0.5317], ["Ga", 0.6684, 0.6678, 0.532], ["Ga", 0.8339, 0.0003, 0.531], ["Ga", 0.667, 0.1649, 0.5308], ["Ga", 0.8354, 0.5024, 0.5312], ["Ga", 0.9961, 0.8327, 0.5305], ["Ga", 0.001, 0.3327, 0.5315], ["N", 0.0, 0.5, 0.5177], ["N", 0.1667, 0.8333, 0.5177], ["N", 0.0, 0.0, 0.5177], ["N", 0.1667, 0.3333, 0.5177], ["N", 0.3333, 0.6667, 0.5177], ["N", 0.3333, 0.1667, 0.5177], ["N", 0.5, 0.5, 0.5177], ["N", 0.6667, 0.8333, 0.5177], ["N", 0.5, 0.0, 0.5177], ["N", 0.6667, 0.3333, 0.5177], ["N", 0.8333, 0.6667, 0.5177], ["N", 0.8333, 0.1667, 0.5177], ["Ga", 0.0, 0.5, 0.4769], ["Ga", 0.1667, 0.8333, 0.4769], ["Ga", 0.0, 0.0, 0.4769], ["Ga", 0.1667, 0.3333, 0.4769], ["Ga", 0.3333, 0.6667, 0.4769], ["Ga", 0.3333, 0.1667, 0.4769], ["Ga", 0.5, 0.5, 0.4769], ["Ga", 0.6667, 0.8333, 0.4769], ["Ga", 0.5, 0.0, 0.4769], ["Ga", 0.6667, 0.3333, 0.4769], ["Ga", 0.8333, 0.6667, 0.4769], ["Ga", 0.8333, 0.1667, 0.4769], ["N", 0.1667, 0.6667, 0.4636], ["N", 0.3333, 1.0, 0.4636], ["N", 0.1667, 0.1667, 0.4636], ["N", 0.3333, 0.5, 0.4636], ["N", 0.5, 0.8333, 0.4636], ["N", 0.5, 0.3333, 0.4636], ["N", 0.6667, 0.6667, 0.4636], ["N", 0.8333, 1.0, 0.4636], ["N", 0.6667, 0.1667, 0.4636], ["N", 0.8333, 0.5, 0.4636], ["N", 0.0, 0.8333, 0.4636], ["N", 1.0, 0.3333, 0.4636], ["Ga", 0.1667, 0.6667, 0.4227], ["Ga", 0.3333, 1.0, 0.4227], ["Ga", 0.1667, 0.1667, 0.4227], ["Ga", 0.3333, 0.5, 0.4227], ["Ga", 0.5, 0.8333, 0.4227], ["Ga", 0.5, 0.3333, 0.4227], ["Ga", 0.6667, 0.6667, 0.4227], ["Ga", 0.8333, 1.0, 0.4227], ["Ga", 0.6667, 0.1667, 0.4227], ["Ga", 0.8333, 0.5, 0.4227], ["Ga", 0.0, 0.8333, 0.4227], ["Ga", 1.0, 0.3333, 0.4227], ["N", 0.0, 0.5, 0.4094], ["N", 0.1667, 0.8333, 0.4094], ["N", 0.0, 0.0, 0.4094], ["N", 0.1667, 0.3333, 0.4094], ["N", 0.3333, 0.6667, 0.4094], ["N", 0.3333, 0.1667, 0.4094], ["N", 0.5, 0.5, 0.4094], ["N", 0.6667, 0.8333, 0.4094], ["N", 0.5, 0.0, 0.4094], ["N", 0.6667, 0.3333, 0.4094], ["N", 0.8333, 0.6667, 0.4094], ["N", 0.8333, 0.1667, 0.4094], ["Ga", 0.0, 0.5, 0.3686], ["Ga", 0.1667, 0.8333, 0.3686], ["Ga", 0.0, 0.0, 0.3686], ["Ga", 0.1667, 0.3333, 0.3686], ["Ga", 0.3333, 0.6667, 0.3686], ["Ga", 0.3333, 0.1667, 0.3686], ["Ga", 0.5, 0.5, 0.3686], ["Ga", 0.6667, 0.8333, 0.3686], ["Ga", 0.5, 0.0, 0.3686], ["Ga", 0.6667, 0.3333, 0.3686], ["Ga", 0.8333, 0.6667, 0.3686], ["Ga", 0.8333, 0.1667, 0.3686], ["N", 0.1667, 0.6667, 0.3552], ["N", 0.3333, 1.0, 0.3552], ["N", 0.1667, 0.1667, 0.3552], ["N", 0.3333, 0.5, 0.3552], ["N", 0.5, 0.8333, 0.3552], ["N", 0.5, 0.3333, 0.3552], ["N", 0.6667, 0.6667, 0.3552], ["N", 0.8333, 1.0, 0.3552], ["N", 0.6667, 0.1667, 0.3552], ["N", 0.8333, 0.5, 0.3552], ["N", 0.0, 0.8333, 0.3552], ["N", 1.0, 0.3333, 0.3552], ["H", 0.3333, 1.0, 0.3339], ["H", 0.1667, 0.1667, 0.3339], ["H", 0.3333, 0.5, 0.3339], ["H", 0.5, 0.8333, 0.3339], ["H", 0.6667, 0.6667, 0.3339], ["H", 0.6667, 0.1667, 0.3339], ["H", 0.8333, 0.5, 0.3339], ["H", 0.0, 0.8333, 0.3339], ["H", 1.0, 0.3333, 0.3339], ["Ga", 0.0175, 0.5041, 0.0026], ["Ga", 0.1493, 0.8206, 0.0023], ["Ga", 0.9949, 0.996, 0.9983], ["Ga", 0.1658, 0.3497, 0.0019], ["Ga", 0.3178, 0.6497, 0.0019], ["Ga", 0.3268, 0.1772, 0.9965], ["Ga", 0.5158, 0.5207, 0.0002], ["Ga", 0.6568, 0.8112, 0.0001], ["Ga", 0.4878, 0.9902, 0.9967], ["Ga", 0.6687, 0.3349, 0.9955], ["Ga", 0.8608, 0.6693, 0.0019], ["Ga", 0.8287, 0.1652, 0.9974], ["N", 0.1706, 0.6722, 0.017], ["N", 0.323, 0.9999, 0.0102], ["N", 0.1595, 0.1731, 0.0117], ["N", 0.3426, 0.5, 0.015], ["N", 0.4924, 0.8233, 0.0116], ["N", 0.5026, 0.3405, 0.0102], ["N", 0.6888, 0.6668, 0.0153], ["N", 0.8222, 0.992, 0.0109], ["N", 0.657, 0.1612, 0.0106], ["N", 0.839, 0.4926, 0.0128], ["N", 0.0018, 0.8427, 0.0167], ["N", 0.9924, 0.3268, 0.0151], ["Ga", 0.1672, 0.6677, 0.0563], ["Ga", 0.332, 0.0005, 0.0525], ["Ga", 0.1654, 0.167, 0.053], ["Ga", 0.3347, 0.4996, 0.0552], ["Ga", 0.4991, 0.8329, 0.0533], ["Ga", 0.5008, 0.3343, 0.0523], ["Ga", 0.6698, 0.667, 0.055], ["Ga", 0.8321, 0.9992, 0.0526], ["Ga", 0.6654, 0.1662, 0.0522], ["Ga", 0.8328, 0.4979, 0.0538], ["Ga", 0.9997, 0.8348, 0.0558], ["Ga", 0.9982, 0.3315, 0.0549], ["N", 0.0, 0.5, 0.0675], ["N", 0.1667, 0.8333, 0.0675], ["N", 0.0, 0.0, 0.0675], ["N", 0.1667, 0.3333, 0.0675], ["N", 0.3333, 0.6667, 0.0675], ["N", 0.3333, 0.1667, 0.0675], ["N", 0.5, 0.5, 0.0675], ["N", 0.6667, 0.8333, 0.0675], ["N", 0.5, 0.0, 0.0675], ["N", 0.6667, 0.3333, 0.0675], ["N", 0.8333, 0.6667, 0.0675], ["N", 0.8333, 0.1667, 0.0675], ["Ga", 0.0, 0.5, 0.1084], ["Ga", 0.1667, 0.8333, 0.1084], ["Ga", 0.0, 0.0, 0.1084], ["Ga", 0.1667, 0.3333, 0.1084], ["Ga", 0.3333, 0.6667, 0.1084], ["Ga", 0.3333, 0.1667, 0.1084], ["Ga", 0.5, 0.5, 0.1084], ["Ga", 0.6667, 0.8333, 0.1084], ["Ga", 0.5, 0.0, 0.1084], ["Ga", 0.6667, 0.3333, 0.1084], ["Ga", 0.8333, 0.6667, 0.1084], ["Ga", 0.8333, 0.1667, 0.1084], ["N", 0.1667, 0.6667, 0.1217], ["N", 0.3333, 1.0, 0.1217], ["N", 0.1667, 0.1667, 0.1217], ["N", 0.3333, 0.5, 0.1217], ["N", 0.5, 0.8333, 0.1217], ["N", 0.5, 0.3333, 0.1217], ["N", 0.6667, 0.6667, 0.1217], ["N", 0.8333, 1.0, 0.1217], ["N", 0.6667, 0.1667, 0.1217], ["N", 0.8333, 0.5, 0.1217], ["N", 0.0, 0.8333, 0.1217], ["N", 1.0, 0.3333, 0.1217], ["Ga", 0.1667, 0.6667, 0.1625], ["Ga", 0.3333, 1.0, 0.1625], ["Ga", 0.1667, 0.1667, 0.1625], ["Ga", 0.3333, 0.5, 0.1625], ["Ga", 0.5, 0.8333, 0.1625], ["Ga", 0.5, 0.3333, 0.1625], ["Ga", 0.6667, 0.6667, 0.1625], ["Ga", 0.8333, 1.0, 0.1625], ["Ga", 0.6667, 0.1667, 0.1625], ["Ga", 0.8333, 0.5, 0.1625], ["Ga", 0.0, 0.8333, 0.1625], ["Ga", 1.0, 0.3333, 0.1625], ["N", 0.0, 0.5, 0.1759], ["N", 0.1667, 0.8333, 0.1759], ["N", 0.0, 0.0, 0.1759], ["N", 0.1667, 0.3333, 0.1759], ["N", 0.3333, 0.6667, 0.1759], ["N", 0.3333, 0.1667, 0.1759], ["N", 0.5, 0.5, 0.1759], ["N", 0.6667, 0.8333, 0.1759], ["N", 0.5, 0.0, 0.1759], ["N", 0.6667, 0.3333, 0.1759], ["N", 0.8333, 0.6667, 0.1759], ["N", 0.8333, 0.1667, 0.1759], ["Ga", 0.0, 0.5, 0.2167], ["Ga", 0.1667, 0.8333, 0.2167], ["Ga", 0.0, 0.0, 0.2167], ["Ga", 0.1667, 0.3333, 0.2167], ["Ga", 0.3333, 0.6667, 0.2167], ["Ga", 0.3333, 0.1667, 0.2167], ["Ga", 0.5, 0.5, 0.2167], ["Ga", 0.6667, 0.8333, 0.2167], ["Ga", 0.5, 0.0, 0.2167], ["Ga", 0.6667, 0.3333, 0.2167], ["Ga", 0.8333, 0.6667, 0.2167], ["Ga", 0.8333, 0.1667, 0.2167], ["N", 0.1667, 0.6667, 0.2301], ["N", 0.3333, 1.0, 0.2301], ["N", 0.1667, 0.1667, 0.2301], ["N", 0.3333, 0.5, 0.2301], ["N", 0.5, 0.8333, 0.2301], ["N", 0.5, 0.3333, 0.2301], ["N", 0.6667, 0.6667, 0.2301], ["N", 0.8333, 1.0, 0.2301], ["N", 0.6667, 0.1667, 0.2301], ["N", 0.8333, 0.5, 0.2301], ["N", 0.0, 0.8333, 0.2301], ["N", 1.0, 0.3333, 0.2301], ["H", 0.3333, 1.0, 0.2513], ["H", 0.1667, 0.1667, 0.2513], ["H", 0.3333, 0.5, 0.2513], ["H", 0.5, 0.8333, 0.2513], ["H", 0.6667, 0.6667, 0.2513], ["H", 0.6667, 0.1667, 0.2513], ["H", 0.8333, 0.5, 0.2513], ["H", 0.0, 0.8333, 0.2513], ["H", 1.0, 0.3333, 0.2513], ["O", 0.0321, 0.3663, 0.9089], ["O", 0.6249, 0.3299, 0.8846], ["O", 0.8756, 0.2987, 0.8012], ["O", 0.6874, 0.364, 0.9574], ["Nb", 0.0909, 0.0422, 0.7086], ["Nb", 0.4054, 0.136, 0.8729], ["O", 0.8583, 0.1999, 0.9602], ["Nb", 0.137, 0.8258, 0.7982], ["Sr", 0.78, 0.8151, 0.8203], ["O", 0.2429, 0.0153, 0.7908], ["O", 0.3897, 0.4904, 0.7554], ["Sr", 0.469, 0.7389, 0.7041], ["O", 0.2196, 0.6816, 0.9095], ["O", 0.4789, 0.633, 0.8085], ["O", 0.2114, 0.5063, 0.8602], ["O", 0.9745, 0.9524, 0.6227], ["O", 0.7136, 0.6726, 0.7752], ["O", 0.7734, 0.142, 0.8834], ["Sr", 0.4954, 0.3659, 0.9287], ["O", 0.0265, 0.3592, 0.6735], ["Sr", 0.4822, 0.8846, 0.8288], ["O", 0.6403, 0.5781, 0.8997], ["O", 0.0077, 0.8262, 0.8225], ["Sr", 0.8419, 0.4424, 0.6587], ["O", 0.0189, 0.1351, 0.7358], ["O", 0.6431, 0.9728, 0.7332], ["O", 0.4832, 0.0006, 0.6246], ["O", 0.8834, 0.4828, 0.8557], ["O", 0.8228, 0.1591, 0.6235], ["Sr", 0.6584, 0.3163, 0.8225], ["O", 0.8308, 0.0183, 0.784], ["Nb", 0.7512, 0.5191, 0.8775], ["O", 0.4331, 0.8711, 0.7792], ["O", 0.9068, 0.6359, 0.9031], ["Nb", 0.5264, 0.5366, 0.7824], ["O", 0.6958, 0.5682, 0.8439], ["O", 0.5883, 0.3963, 0.6804], ["O", 0.6726, 0.179, 0.6672], ["O", 0.3584, 0.2701, 0.8625], ["O", 0.9376, 0.0076, 0.6857], ["Sr", 0.8082, 0.7749, 0.9297], ["Sr", 0.0276, 0.1631, 0.6453], ["Sr", 0.0269, 0.1625, 0.9355], ["O", 0.3207, 0.1614, 0.6288], ["O", 0.0059, 0.4793, 0.6232], ["Sr", 0.4207, 0.1281, 0.6787], ["O", 0.3064, 0.1924, 0.959], ["O", 0.3542, 0.5022, 0.9124], ["O", 0.1684, 0.5058, 0.9756], ["O", 0.0406, 0.9026, 0.7352], ["O", 0.2934, 0.6686, 0.6237], ["O", 0.6332, 0.83, 0.8578], ["Nb", 0.7794, 0.9788, 0.8804], ["O", 0.2618, 0.6454, 0.7305], ["O", 0.4951, 0.3715, 0.7985], ["Sr", 0.8329, 0.1537, 0.7041], ["O", 0.9485, 0.323, 0.7461], ["Sr", 0.2626, 0.6129, 0.7786], ["Sr", 0.2381, 0.9627, 0.9404], ["O", 0.6586, 0.8802, 0.6203], ["Sr", 0.1218, 0.7445, 0.7175], ["Nb", 0.204, 0.5119, 0.8985], ["O", 0.6623, 0.6781, 0.7048], ["Nb", 0.5241, 0.0143, 0.7538], ["Sr", 0.1809, 0.4024, 0.7182], ["Nb", 0.1677, 0.5304, 0.6509], ["Sr", 0.6536, 0.1298, 0.9287], ["O", 0.1677, 0.9515, 0.6842], ["O", 0.23, 0.9798, 0.8684], ["Sr", 0.4566, 0.7491, 0.9367], ["O", 0.4508, 0.9496, 0.9594], ["O", 0.6089, 0.1851, 0.7717], ["Nb", 0.9482, 0.2094, 0.7778], ["O", 0.9072, 0.0496, 0.8475], ["O", 0.6421, 0.9236, 0.673], ["Sr", 0.9542, 0.3065, 0.851], ["O", 0.313, 0.5387, 0.6747], ["O", 0.9283, 0.9779, 0.9005], ["O", 0.2667, 0.2174, 0.7052], ["O", 0.1158, 0.2653, 0.7952], ["Sr", 0.3909, 0.3917, 0.6525], ["O", 0.0629, 0.6829, 0.7711], ["Sr", 0.0917, 0.7216, 0.866], ["Sr", 0.1409, 0.1019, 0.8323], ["Sr", 0.8082, 0.8732, 0.7441], ["Sr", 0.9408, 0.4955, 0.9393], ["Sr", 0.3623, 0.2121, 0.7577], ["O", 0.2282, 0.7619, 0.8215], ["Sr", 0.8403, 0.4482, 0.7619], ["O", 0.6681, 0.9047, 0.9159], ["O", 0.1158, 0.6495, 0.6686], ["O", 0.9908, 0.9593, 0.9613], ["Sr", 0.4743, 0.5444, 0.8598], ["O", 0.4263, 0.1161, 0.9114], ["O", 0.5565, 0.5523, 0.6238], ["Nb", 0.6487, 0.0292, 0.6427], ["O", 0.5983, 0.4204, 0.7437], ["O", 0.8693, 0.6561, 0.6269], ["O", 0.5074, 0.1015, 0.8457], ["O", 0.1943, 0.3747, 0.6244], ["Nb", 0.6685, 0.5137, 0.7107], ["O", 0.5636, 0.6639, 0.9701], ["O", 0.0126, 0.6963, 0.9731], ["Sr", 0.7433, 0.7674, 0.6501], ["O", 0.4036, 0.0288, 0.7285], ["O", 0.8509, 0.5477, 0.711], ["Sr", 0.1117, 0.8426, 0.6404]]}, "definitions": "The barrier for holes is the channel's valence edge less the insulator's, and that for electrons is the insulator's conduction edge less the channel's. By our own rule, the glass's valence edge passes over one filled level for every 20 anions, which in oxides usually puts it 0.2 to 0.7 eV under the highest, and with nitrogen can put it further. Its conduction edge passes over up to as many empty levels that are spread over fewer than ten atoms.", "run_times": ["r²SCAN and HSE06 on the channel's crystal (4 atoms): 11 s on 16 vCPUs (Intel Xeon).", "melt, quench and vibrations of the glass with PET-MAD, 6 runs (98 atoms): 1,514 to 1,613 s each on 4 vCPUs (AMD EPYC).", "r²SCAN relaxation of the glass in the DFT code, 6 runs (98 atoms): 319 to 792 s each on 16 vCPUs (AMD EPYC, Intel Xeon).", "levels of the glass in the DFT code, once with HSE06 and twice with dielectric-dependent PBE0, 6 runs (98 atoms): 214 to 408 s each on 16 vCPUs (AMD EPYC, Intel Xeon).", "melt and quench of the insulator on the channel with PET-MAD, 10 runs (275 atoms): 830 to 1,552 s each on 16 vCPUs (AMD EPYC, Intel Xeon).", "r²SCAN relaxation of the stack in the DFT code, 10 runs (365 atoms): 424 to 785 s each on 16 vCPUs (AMD EPYC, Intel Xeon)."]}